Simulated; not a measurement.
{"film": "amorphous InGaZnO₄ of low density (4.75 g/cm³)", "defect": "one added H", "series": "Added H atoms in amorphous InGaZnO₄ of low density (4.75 g/cm³), from site to site", "method": "Plane-wave PAW DFT in our DFT code, at the one k-point (¼, ¼, ¼) and at the film's own fixed lattice. r²SCAN found the structures, with the middle of a smooth cutoff at 330 eV in the searches and then at 540 eV. HSE06, DD-PBE0 and HISS are single points at those structures, at 510 eV. DD-PBE0 has 1/ε∞ = 0.337 of exact exchange, by the film's calculated ε∞, and HISS is a double range-separated hybrid. An even number of electrons was relaxed without spin, and then tested for a lower magnetic state in r²SCAN, but in the hybrids only at saddles with a narrow gap. \"HSE06, relaxed\" is no single point, but has each structure converged again in HSE06. At each charge DFT relaxed starting structures about the site, and for a full shell that stayed there a learned potential proposed more. The lowest form at the site was taken, which needn't be the lowest in the cell. Where hops were searched, it then settled, step by step, into any lower minimum that it reaches with its electrons kept, either over less than 0.2 eV or, if that minimum is no hop away, by a way no higher than its lowest hop. Values are for the settled form unless they say otherwise. H was searched throughout one sphere, of radius 3.5 Å about an O, so its forms lie at different places. At +1 it's a hydroxyl. At −1 it was searched as H⁻ on metal, and separately as a hydroxyl beside two electrons that metals trap within 4.2 Å of the H, and a level takes the lower of those in each method unless it says otherwise. That second search mostly began by drawing two metals together as the O between them made way. It had no learned potential, hops or settling, so how fast its form arises is unknown, and charge 0 wasn't started from it. A formation energy has the Fermi level at the conduction edge, counts O from ½O₂ and H from ½H₂ at rest, and has Kumagai and Oba's correction for a charge's images. A level (q/q′) is the Fermi level at which those charges tie. Levels are counted from the same method's conduction edge in the perfect cell, with its atoms at rest, so a negative one is in the gap and a positive one in the band. That edge is at Γ, from a 2×2×2 mesh. Electrons that spread over more than a quarter of the atoms are the band's, and give no value. Atoms' shares and charges, lengths and harmonic wavenumbers are r²SCAN's. A free energy adds the ideal gas and three modes for each atom that comes or goes, and no other change in the film's vibrations or edges. To see whether the glass itself had relaxed, each full shell's form was undone, with any missing O put back in the best of up to 25 holes. A form one hop away wasn't, and may include such a gain. It's the end of one of the lowest few hops, and others may end lower. In, Ga and Zn count as bonded to O within 2.65, 2.35 and 2.5 Å, and to H within 2.45, 2.2 and 2.25. A bond to O is broken or made if it passes that by 0.15 Å on both sides. Coordinates are in Å from the O, the vacant site, the H or the middle of two H.", "film's_making": "The film is modelled by 8 cubic, periodic and stoichiometric cells of 168 atoms, with no surface and no hydrogen of their own. A learned potential cooled each from a melt, at 10 K/ps from 1,900 to 700 K, in a swollen box that it then released, which left it less dense, with wider voids. r²SCAN relaxed the cells to zero pressure, though a cube keeps a shear stress of about 1 GPa, and aged them: it put a vacancy (neutral, and +2) or a proton at each O, or a hydride beside each metal atom, relaxed, undid that and relaxed again, and kept any form that was over 0.04 eV lower with no O–O or metal–metal bond. A wider search can still find lower ones. A sputtered or ALD film isn't made so, and its structure may differ.", "known_errors": "At 34 sites r²SCAN's search was repeated with twice the effort and another seed. Of their 60 forms, 49 kept their energy within 0.05 eV. Seven came out lower, by up to 0.4 eV (about 30% of r²SCAN's gap), and four higher, by up to 0.75. Forms in five compositions were relaxed again in cells eight times as large, in r²SCAN at the lower cutoff and with no new search. Some bare vacancies then gave their electrons to the band, and fell by 0.4 to 1.5 eV (30% of r²SCAN's gap or more), so the small cell can hold forms that a film wouldn't. They were all three neutral ones whose filled level lay within 0.3 eV of the conduction edge, three of 13 from there to 0.7, and seven of nine at +1 within 0.6, but none of 13 deeper forms. With electrons kept at the defect, 39 levels moved by 0.05 eV (root mean square; 4% of that gap), and 81 formation energies by 0.06, but 20 others, in which more than five atoms move over 0.5 Å, by 0.18 (15%). At the same structures, 16 r²SCAN levels differed in VASP by 0.04 eV, and 40 formation energies by 0.07 (root mean squares; 3 and 5% of the gap). From each method's conduction edge, 29 levels lay on average 0.57 eV higher in r²SCAN than in the RPA with G₀W₀'s edge, and 0.40 higher in HSE06 (19 and 14% of G₀W₀'s gap). DD-PBE0's and HISS's differed from the RPA's by 2 and 5% of it (root mean squares), though their gaps are 17% wider. Those tests were made before the hydroxyl was searched at −1. With about twice the starts its energy stayed within 0.05 eV at 17 of 24 sites, fell at six, by up to 0.3 eV (about 25% of r²SCAN's gap), and rose at one, by 0.4. A site then also starts from the whole cell's other minima, which lowered about one in eight, by a median of 0.3 eV and up to 1.2. Others may be missed by as much. In cells eight times as large, 20 forms with two electrons trapped beside one H were relaxed again too. Five of the nine whose filled level lay over r²SCAN's conduction edge or within 0.3 eV of it gave them to the band, but none of 11 deeper ones. With their electrons kept, their levels moved by 0.05 eV (root mean square; 3% of r²SCAN's gap). With the hydroxyl, 13 r²SCAN levels differed in VASP by 0.02 eV (2% of the gap), and 11 lay on average 0.57 eV over the RPA's, HSE06's 0.36 over, DD-PBE0's 0.04 under and HISS's 0.06 over (19, 12, 1 and 2% of G₀W₀'s gap). The correction for images puts its whole charge at the H, which by a model of two point charges lowers its level by about 0.02 eV.", "lab_check": "We found no measured thermodynamic level or formation energy of this defect in an amorphous film, so those and their trends with composition are unchecked. r²SCAN and HSE06 make H a shallow donor in crystalline ZnO, In₂O₃ and β-Ga₂O₃, as H or muonium is observed to be, while DD-PBE0 and HISS put its (+1/−1) level 0.3 eV under β-Ga₂O₃'s conduction edge. In dense amorphous InGaZnO₄ each method makes the lowest H⁺ stabler than the lowest H⁻ up to the conduction edge, in all eight cells, and in HSE06 no neutral atom was stable at any of 58 sites, as measured carriers and muons imply. A hydroxyl beside two trapped electrons, which was searched after that check, is stabler than the cell's lowest H⁺ at the edge in one of them in DD-PBE0 and HISS, and in none in r²SCAN or HSE06. With no bar set, H⁻'s filled level there (at the 50 or so sites where it stood out from the valence band) was on average 27% shallower in HSE06 than a measured state that grows with H but may be OH's, and 3 to 6% deeper in HISS and DD-PBE0. Five of hydrogen's harmonic wavenumbers in crystalline ZnO and In₂O₃ were 5.3% from measured ones in r²SCAN (root mean square, with the stretches' anharmonicity taken out), which just misses our bar of 5%. HSE06's gap of amorphous InGaZnO₄ is 21% under measured ones, and DD-PBE0's and HISS's are 8 to 9% over.", "cell": {"atoms": "In24 Ga24 Zn24 O96", "side_Å": 13.71, "film's_density_g/cm³": 4.75}, "site": "cell 4, site 78, an O that was chosen at random, apart from its cell's others", "cell's_gap_eV": {"r²SCAN": 1.08, "HSE06": 2.24, "DD-PBE0": 3.78, "HISS": 3.04, "HSE06, relaxed": 2.31}, "calculated_static_permittivity_in_the_correction": 8.0, "charges": [{"charge": "+1", "starting_structures": "50, of which 19 went to another place or bonding", "hydrogen_is": "a hydroxyl", "hydrogen": [{"nearest_O_Å": 0.966, "next_O_Å": 2.61, "between_those_O_Å": 2.77, "nearest_O's_metals": "Ga at 1.97 Å (4 O), In at 2.24 Å (5 O), Zn at 2.31 Å (5 O)", "Bader_charge_e": 0.57}], "from_the_chosen_site_Å": 1.18, "film's_change": {"furthest_move": "O by 0.24 Å"}, "atoms_within_3.5_Å_xyz": "H 0.00 0.00 0.00; O 0.21 -0.57 0.75; Ga 1.66 -1.76 0.14; O -1.88 -1.67 -0.70; In -1.81 -1.30 1.36; Zn 1.80 0.50 2.04; O 2.10 2.08 0.29; O 1.68 -1.85 -1.66; O 2.90 -0.56 0.83; O -0.98 2.87 0.70; Ga -1.91 2.46 -0.80; O 0.41 1.52 2.84; Zn 0.70 3.20 -0.44; Ga 3.20 0.77 -0.42; Ga -1.27 2.04 2.32; O -2.30 0.44 2.38; O -3.11 1.10 -0.70; O -0.48 2.73 -1.94; Zn -2.83 -0.44 -1.83", "H's_wavenumbers_cm⁻¹": [3751, 913, 500], "formation_energy_eV": {"r²SCAN": -0.76, "HSE06": -0.59, "DD-PBE0": -0.05, "HISS": -0.4, "HSE06, relaxed": -0.56}, "of_which_the_images'_correction_in_r²SCAN_eV": 0.18, "a_lower_form_one_hop_away": {"hop": "the proton moves to another O", "barrier_in_r²SCAN_eV": 0.76, "formation_energy_eV": {"r²SCAN": -0.95, "HSE06": -0.76, "DD-PBE0": -0.15, "HISS": -0.44, "HSE06, relaxed": -0.72}}}, {"charge": "0", "searched_without": "any start from the hydroxyl beside trapped electrons, which with one electron may be a form too, and the lowest", "starting_structures": "2, of which 1 trapped their charge elsewhere in the film and 1 gave electrons to the conduction band", "no_form": "r²SCAN found none here, and the hybrids weren't tried."}, {"charge": "−1", "searched_as": "H⁻ on metal", "starting_structures": "45, of which 6 went to another place or bonding and 7 gave electrons to the conduction band", "hydrogen_is": "H on metal", "hydrogen": [{"nearest_O_Å": 2.781, "its_metals": "Ga at 1.60 Å (3 O), Zn at 2.05 Å (4 O)", "Bader_charge_e": -0.43}], "from_the_chosen_site_Å": 2.97, "film's_change": {"furthest_move": "Ga by 1.11 Å", "move_over_0.5_Å": "2 Ga and 1 O", "bonds_broken": "2 Ga–O", "bonds_made": "1 In–O and 1 Ga–O"}, "atoms_within_3.5_Å_xyz": "H 0.00 0.00 0.00; Ga -0.93 -1.22 -0.47; Zn -0.07 1.73 -1.11; O -0.40 -1.63 -2.22; O -2.71 -0.77 -0.29; O -0.82 -2.76 0.66; O -1.42 0.98 -2.43; O 1.24 1.03 -2.54; O 1.14 2.80 0.10; O -0.96 -0.61 2.89; Ga -0.12 -0.09 -3.21; O -1.35 3.10 -0.52; Zn 1.73 2.27 1.91", "H's_wavenumbers_cm⁻¹": [1709, 736, 645], "highest_filled_Kohn–Sham_level_with_over_8%_on_H,_where_near_or_over_the_valence_edge_eV": {"DD-PBE0": -3.87, "HISS": -3.19}, "formation_energy_eV": {"r²SCAN": 0.92, "HSE06": 0.87, "DD-PBE0": 0.38, "HISS": 0.76, "HSE06, relaxed": 0.85}, "of_which_the_images'_correction_in_r²SCAN_eV": 0.14, "to_add_for_a_free_energy_eV": {"for its H, against 0.05 bar of H₂": {"100 °C": 0.31}}}, {"charge": "−1", "searched_as": "a hydroxyl beside two trapped electrons", "starting_structures": "92, of which 14 went to another place or bonding, 37 gave electrons to the conduction band and 1 trapped their charge elsewhere in the film", "hydrogen_is": "a hydroxyl", "hydrogen": [{"nearest_O_Å": 0.969, "next_O_Å": 2.69, "between_those_O_Å": 2.75, "nearest_O's_metals": "Ga at 1.96 Å (4 O), In at 2.23 Å (5 O), Zn at 2.25 Å (4 O)", "Bader_charge_e": 0.57}], "trapped_electrons": {"of_the_highest_filled_level": "Ga with 3 O has 16% (and gains 0.63 e), Ga with 3 O has 14% (and gains 0.57 e)", "closest_of_those_metals": "Ga–Ga at 2.42 Å, against 3.18 in the perfect film"}, "from_the_chosen_site_Å": 1.16, "film's_change": {"furthest_move": "O by 2.40 Å", "move_over_0.5_Å": "4 O, 1 Zn and 1 Ga", "bonds_broken": "2 Ga–O", "bonds_made": "2 In–O and 1 Zn–O"}, "atoms_within_3.5_Å_xyz": "H 0.00 0.00 0.00; O 0.18 -0.67 0.68; Ga 1.63 -1.80 0.02; Zn 1.70 0.35 1.98; In -1.84 -1.41 1.27; O -1.88 -1.75 -0.78; O 2.81 -0.48 0.63; Ga -1.83 2.30 -0.35; O -0.59 2.37 -1.69; O 0.33 1.52 2.53; O 2.04 2.27 -0.26; O 1.67 -1.93 -1.76; Ga -1.42 1.94 2.01; Ga 3.07 0.82 -0.68; O -3.11 0.93 -0.61; O -2.33 0.27 2.38; Zn -2.73 -0.42 -1.91", "H's_wavenumbers_cm⁻¹": [3689, 953, 573], "trapped_electrons'_Kohn–Sham_level_eV": {"r²SCAN": -0.85, "HSE06": -1.59, "DD-PBE0": -2.95, "HISS": -2.19, "HSE06, relaxed": -1.62}, "formation_energy_eV": {"r²SCAN": 0.29, "HSE06": 0.23, "DD-PBE0": -0.28, "HISS": 0.05, "HSE06, relaxed": 0.21}, "of_which_the_images'_correction_in_r²SCAN_eV": 0.08, "relaxed_at_+1,_in_r²SCAN_at_the_lower_cutoff": {"over_the_form_given_at_+1_eV": 2.06, "film's_furthest_atom_from_its_first_place_Å": 2.47}}], "level_(+1/−1)_from_the_conduction_edge_eV": {"r²SCAN": 0.52, "HSE06": 0.41, "DD-PBE0": -0.12, "HISS": 0.22, "HSE06, relaxed": 0.38}, "that_level_with_each_form_at_−1_eV": {"searched as H⁻ on metal": {"r²SCAN": 0.84, "HSE06": 0.73, "DD-PBE0": 0.21, "HISS": 0.58, "HSE06, relaxed": 0.7}, "searched as a hydroxyl beside two trapped electrons": {"r²SCAN": 0.52, "HSE06": 0.41, "DD-PBE0": -0.12, "HISS": 0.22, "HSE06, relaxed": 0.38}}, "that_level_with_the_lower_forms_one_hop_away_eV": {"r²SCAN": 0.62, "HSE06": 0.5, "DD-PBE0": -0.07, "HISS": 0.25, "HSE06, relaxed": 0.47}, "stable_charge_at_the_conduction_edge,_before_any_hop": {"r²SCAN": "+1", "HSE06": "+1", "DD-PBE0": "−1", "HISS": "+1", "HSE06, relaxed": "+1"}, "those_methods_agree_on_it": false, "repeats": [{"method": "r²SCAN in VASP 6.6.1, with its usual PAW potentials (In_d, Ga_d, Zn, O and H), at 600 eV and at the same k-point and structures. Where a filled level lies within 0.5 eV of the conduction edge, the lower of a singlet and a triplet is taken. A charged cell's PBEsol start warns of BRMIX, as it begins from neutral atoms. The gases, the alignment, the gap and the edge are VASP's own, the last two from a run at Γ alone.", "cell's_gap_eV": 1.04, "formation_energy_by_charge,_with_the_first_form_at_−1_eV": {"+1": -0.72, "−1": 0.82}, "level_(+1/−1)_with_the_first_form_at_−1,_from_the_conduction_edge_eV": 0.77}], "notes": ["In the second form at −1, the film doesn't go back once the defect is undone, but in r²SCAN stays 2.02 eV over where it began."], "note_on_the_runs": "A run of rough relaxations has up to four, with the time of all and the steps of the longest.", "run_times": ["rough r²SCAN relaxations of a search, in our DFT code, 29 runs (168 to 169 atoms): 68 to 582 s each on 8 vCPUs (AMD EPYC, Intel Xeon).", "relaxations with a learned potential, and not DFT, 2 runs (169 atoms): 6 to 8 s each on one shared H100.", "r²SCAN relaxation and single point, in our DFT code, 4 runs (168 to 169 atoms): 198 to 347 s each on 8 vCPUs (AMD EPYC).", "single points in HSE06, DD-PBE0, HISS, with the search for lower states, in our DFT code, 2 runs (169 atoms): 40 to 56 s each on one H200.", "HSE06 relaxation and single point, in our DFT code, 3 runs (168 to 169 atoms): 25 to 27 s each on one H100.", "r²SCAN force constants by finite differences, in our DFT code, 3 runs (169 atoms): 243 to 522 s each on 8 vCPUs (AMD EPYC).", "HSE06 relaxation and single point, in our DFT code (169 atoms): 21 s on one H200.", "the molecule H₂ in each method, in our DFT code (2 atoms): 55 s on one H200.", "rough r²SCAN relaxations of a search, in our DFT code, 25 runs (168 to 169 atoms): 339 to 7,678 s each on 4 vCPUs (Intel Xeon).", "single points in HSE06, DD-PBE0, HISS, with the search for lower states, in our DFT code, 2 runs (168 to 169 atoms): 44 to 61 s each on one H100.", "rough r²SCAN relaxations of a search, in our DFT code (168 atoms): 8 s on one H200.", "r²SCAN relaxation and single point, in our DFT code (168 atoms): 14 s on one H200.", "single points in r²SCAN, HSE06, DD-PBE0, HISS, with the search for lower states, in our DFT code (168 atoms): 135 s on one H200.", "single points in HSE06, with the search for lower states, in our DFT code (168 atoms): 42 s on one H200."]}